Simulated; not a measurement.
{"formula": "Rh2Si", "space_group": "Pnma", "property": "relaxed structure and ground state", "method": {"name": "PBE", "program": "VASP 6.6.1", "in_general": "The crystal is relaxed with density functional theory in VASP, a plane-wave PAW code, using PBE, a GGA functional, with spin. DFT starts from a learned potential's guess (PET-MAD or PET-OMat) where that lies near the starting structure, and from the starting structure too where the guess goes far. A few collinear magnetic orders are tried wherever a moment survives, and the relaxation keeps the starting symmetry unless such an order lowers it. All this is at 0 K, for perfectly ordered crystals, without zero-point energy, spin–orbit coupling, a Hubbard U or long-range dispersion forces. VASP gives the energies, forces and stresses, and our own optimiser moves the atoms and the cell, with the stress corrected for the finite cutoff."}, "structure": {"cell": {"a": 5.476, "b": 3.958, "c": 7.431}, "sites": [["Rh", "4c", 0.0262, 0.25, 0.197], ["Rh", "4c", 0.1589, 0.25, 0.5703], ["Si", "4c", 0.2215, 0.25, 0.8943]], "relaxed_in": "PBE", "starting_structure": "a calculated one from the Materials Project", "before_relaxation": {"space_group": "Pnma", "cell": {"a": 5.457, "b": 3.926, "c": 7.376}, "sites": [["Rh", "4c", 0.027, 0.25, 0.1964], ["Rh", "4c", 0.159, 0.25, 0.5699], ["Si", "4c", 0.2232, 0.25, 0.8937]]}}, "values": {"volume_Å3_per_atom": 13.42, "density_g_per_cm3": 9.65, "formation_energy_eV_per_atom": -0.717, "band_gap_eV": 0.0, "magnetic_order": "none"}, "notes_on_the_results": {"notes": ["Relaxed Rh₂Si: space group Pnma, 12 atoms in the primitive cell, 13.42 Å³ per atom, 9.65 g/cm³", "Neighbours: Rh1 has 5 Si (3 at 2.49 and 2 at 2.82 Å) and 8 Rh at 2.79 to 2.87 Å. Rh2 has 5 Si (4 at 2.41 to 2.46 and 1 at 3.09 Å) and 8 Rh at 2.79 to 2.87 Å. Si has 10 Rh (7 at 2.41 to 2.49 and 3 at 2.82 to 3.09 Å). The shortest Si–Si distance is 3.48 Å.", "Formation energy: −0.717 eV per atom, from fcc Rh (space group Fm-3m) and Si (space group Fd-3m).", "Magnetism: no moments. No lower state came from starting with parallel or opposed spins.", "Band gap (PBE): none, so it is a metal. The density of states at the Fermi level, averaged over about 0.1 eV, is 0.82 per eV per atom."]}, "run_times": {"this_calculation": ["VASP, PBE single point, 9 runs (12 atoms): from 44 s (144 k-points, light settings) to 2.0 min (144 k-points, spin-polarised, light settings) on 16 vCPUs, summing to 13 min.", "The learned potential PET-OMat, finite-difference Hessian to precondition DFT's relaxation (12 atoms): 9 s on 4 vCPUs (Intel Xeon).", "VASP, PBE relaxation (12 atoms, 120 k-points, 4 steps): 4.6 min on 16 vCPUs (AMD EPYC).", "VASP, PBE single point with band energies (12 atoms, 280 k-points, bands at 150 k-points): 3.8 min on 16 vCPUs (AMD EPYC).", "Together these used 5.7 vCPU-hours."]}}